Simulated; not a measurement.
{"formula": "KIO4", "space_group": "I4_1/a", "property": "lattice thermal conductivity", "of": {"temperature_K": 300}, "method": {"name": "the phonons' Boltzmann equation with three-phonon, four-phonon and isotope scattering, and wave-like tunnelling between branches, on forces from r²SCAN", "program": "The DFT code, phono3py 4.13 and FourPhonon 1.3, with our own scripts for the force constants", "known_error": "In our test of r²SCAN near 300 K on 7 crystals with such strongly damped phonons, it was typically a factor of 1.4 from the measured value, and mostly too low."}, "notes": ["The crystal is taken as perfectly ordered, and any mixing of its elements on one kind of site, as in a solid solution, would usually lower the conductivity, and greatly if their masses differ widely.", "The conductivity is a mean over directions, for the perfect lattice as it is at 0 K, whether or not that survives to this temperature.", "The force constants were fitted to the forces in 118 randomly displaced supercells, with Born charges found by perturbation theory with r²SCAN.", "The strongest bonds set the cubic forces' share, which says little of a loosely held atom.", "The carriers' medians are weighted by the heat that each mode carries, and that of the free path needn't be the product of the other two. These medians follow whichever modes still carry the heat, so more scattering can raise them.", "Branches are counted from the lowest at each wavevector.", "The phonons' mesh has 810 wavevectors, and a listed mode's share of the heat is that of all its equivalent wavevectors together. The modes nearest Γ also stand for the longer waves that the mesh misses, so their shares, and those of the lowest frequencies, depend on the mesh.", "Tunnelling between branches is in the conductivity, and is left out of the shares of the heat and of the medians.", "Wavevectors q are in the reciprocal axes of the conventional cell.", "The values leave out spin–orbit coupling.", "The remaining notes are on the crystal's structure and ground state.", "The gap in r²SCAN is typically 20 to 30% too narrow, by our tests."], "caution": "Some of these results are doubtful; see the notes after them.", "values": {"conductivity_W_per_m_K": 1.3, "conductivity_by_axis_W_per_m_K": {"a": 1.2, "b": 1.2, "c": 1.3}, "isotopically_pure_conductivity_W_per_m_K": 1.3, "conductivity_in_100_nm_grains_W_per_m_K": 1.1, "conductivity_by_axis_within_one_100_nm_grain_W_per_m_K": {"a": 1.1, "b": 1.1, "c": 1.1}, "frequency_below_which_heat_is_carried_in_100_nm_grains_cm-1": {"50%": 45, "90%": 125}, "percent_of_heat_by_the_lowest_three_branches_in_100_nm_grains": 76, "lattice_thermal_diffusivity_mm2_per_s": 0.66, "isochoric_heat_capacity_MJ_per_m3_K": 1.9, "heat_carriers": {"median_free_path_nm": 9.8, "median_speed_km_per_s": 1.8, "median_lifetime_ps": 4.6, "percent_of_heat_capacity_that_carries_half_the_heat": 1.5}, "frequency_below_which_heat_is_carried_cm-1": {"50%": 41, "90%": 116}, "percent_of_heat_by_frequency_cm-1": {"0 to 20": 17, "20 to 40": 31, "40 to 60": 28, "60 to 80": 9, "80 to 100": 2, "100 to 120": 3, "120 to 140": 3, "140 to 160": 2, "over 160": 5}, "percent_of_heat_by_branch": {"1": 31, "2": 23, "3": 25, "4": 3, "5": 3, "6": 2, "7 to 36": 12}, "modes_that_carry_the_most_heat": [{"branch": 3, "at": "q = (1/9, 0, 0)", "equivalent_wavevectors": 4, "frequency_cm-1": 22, "speed_km_per_s": 3.4, "lifetime_ps": 19, "percent_of_heat": 4.2}, {"branch": 3, "at": "q = (1/9, 0, 1/5)", "equivalent_wavevectors": 8, "frequency_cm-1": 29, "speed_km_per_s": 3.3, "lifetime_ps": 10, "percent_of_heat": 3.5}, {"branch": 1, "at": "q = (1/9, 1/9, 0)", "equivalent_wavevectors": 4, "frequency_cm-1": 15, "speed_km_per_s": 2.0, "lifetime_ps": 40, "percent_of_heat": 2.6}, {"branch": 1, "at": "q = (1/9, 0, 1/5)", "equivalent_wavevectors": 8, "frequency_cm-1": 15, "speed_km_per_s": 1.8, "lifetime_ps": 23, "percent_of_heat": 2.2}, {"branch": 3, "at": "q = (0, 0, 1/5)", "equivalent_wavevectors": 2, "frequency_cm-1": 18, "speed_km_per_s": 3.3, "lifetime_ps": 27, "percent_of_heat": 2.2}, {"branch": 1, "at": "q = (1/9, 1/9, 1/5)", "equivalent_wavevectors": 8, "frequency_cm-1": 18, "speed_km_per_s": 1.8, "lifetime_ps": 21, "percent_of_heat": 1.9}, {"branch": 2, "at": "q = (1/9, 0, 0)", "equivalent_wavevectors": 4, "frequency_cm-1": 14, "speed_km_per_s": 2.5, "lifetime_ps": 14, "percent_of_heat": 1.8}, {"branch": 1, "at": "q = (1/9, 0, 0)", "equivalent_wavevectors": 4, "frequency_cm-1": 13, "speed_km_per_s": 2.0, "lifetime_ps": 21, "percent_of_heat": 1.7}], "heat_capacity_weighted_anharmonic_linewidth_percent_of_frequency": 4.0, "cubic_forces_at_classical_thermal_displacements_percent_of_harmonic": 17, "four_phonon_percent_of_heat_carrying_phonons_scattering": 11, "tunnelling_percent_of_conductivity": 18}, "structure": {"origin_choice": 2, "cell": {"a": 5.746, "c": 12.481}, "sites": [["K", "4a", 0, 0.25, 0.125], ["I", "4b", 0, 0.25, 0.625], ["O", "16f", 0.1334, 0.0314, 0.7046]], "relaxed_in": "r²SCAN", "starting_structure": "a calculated one from the Materials Project"}, "ground_state": {"method": "r²SCAN", "program": "dft", "energy_above_hull_meV_per_atom": 78, "magnetic_order": "none"}, "notes_on_the_results": {"notes": ["The conductivity would be 15% higher without four-phonon scattering, and unchanged in the relaxation-time approximation.", "Our own correction for the longest sound waves, which phono3py's mesh samples poorly, gives 9% of the conductivity.", "The grains' walls are taken to scatter every phonon. The conductivity in grains includes 0.22 W/(m K) of tunnelling, which was calculated again with the walls' scattering added to the modes' widths. The values by axis within one grain include tunnelling.", "Tunnelling isn't calculated again for the mean values without four-phonon scattering and with one isotope of each element, but is held at 0.22 W/(m K).", "By the fitted force constants, the lowest optical mode at Γ is 71 cm⁻¹, moving the atoms mostly along c, with 66% of its kinetic energy on I, 22% on O and 13% on K; and the lowest mode of the waves that double the cell, at the zone-boundary point q = (0, 0, 1), is 48 cm⁻¹, moving the atoms mostly perpendicular to c, with 53% of its kinetic energy on I, 32% on O and 15% on K. A mode can be low because its atoms are heavy, so these shares needn't show which atom is held most loosely.", "At 300 K its phonons are strongly damped. Heat then also shifts their frequencies, which is left out, and can change the value by a third or more.", "A separate calculation of its harmonic spectrum, by frozen waves, found no imaginary mode at its own wavevectors."]}, "run_times": {"this_property": ["Drawing of randomly displaced supercells: 2 s on 4 vCPUs (AMD EPYC).", "r²SCAN single point, 56 runs: from 7 s (48 atoms, 2×2×2 k-mesh) to 15 s (60 atoms, 6 k-points) on 16 vCPUs, summing to 8.9 min.", "r²SCAN single point, 66 runs: from 11 s (36 atoms, 4 k-points) to 27 s (60 atoms, 4 k-points) on 4 vCPUs (AMD EPYC), summing to 22 min.", "r²SCAN DFPT permittivity and Born charges with their ground state (12 atoms, 4×4×4 k-mesh, further k-points of its own for the field's response): 9 s on 16 vCPUs (AMD EPYC).", "phono3py and FourPhonon, phonon Boltzmann transport with three-phonon scattering and randomly sampled four-phonon processes, after a fit of force constants to given forces (12 atoms, 810 three-phonon q-points): 3.7 min on 16 vCPUs (AMD EPYC).", "Together these used 4.8 vCPU-hours."]}}